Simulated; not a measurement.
{"formula": "NbN", "space_group": "I4_1md", "property": "effective masses", "method": {"name": "r²SCAN without spin–orbit coupling or phonons, as the bare bands' conductivity masses, averaged over each edge's carriers at 300 K", "program": "The DFT code and BoltzTraP2 26.3.1", "known_error": "In our tests against HSE06 with spin–orbit coupling, r²SCAN's mean masses were 8% off for the electrons of 12 semiconductors and 13% off for the holes of nine, which were mostly too light."}, "notes": ["A carrier's mass is the harmonic mean over directions.", "The distance to the next band is the least at one k-point, among the states within 0.1 eV of the edge.", "Coordinates of k are in the reciprocal axes of the conventional cell."], "caution": "Some of these results are doubtful; see the notes after them.", "values": {"electron_mass_mₑ": 0.53, "electron_masses_by_direction_mₑ": {"in the ab plane": 0.54, "along c": 0.52}, "electron_density_of_states_mass_mₑ": 1.7, "effective_density_of_conduction_states_at_300_K_per_cm3": 5.7e+19, "conduction_bottom_at": "near k = (0.23, 0.23, 0)", "distance_to_the_next_conduction_band_eV": 0.79, "hole_mass_mₑ": 0.92, "hole_masses_by_direction_mₑ": {"in the ab plane": 0.71, "along c": 2.3}, "hole_density_of_states_mass_mₑ": 2.6, "effective_density_of_valence_states_at_300_K_per_cm3": 1.1e+20, "valence_top_at": "near k = (0.42, 0.42, 0.03)", "distance_to_the_next_valence_band_eV": 0.35}, "structure": {"cell": {"a": 2.904, "c": 10.308}, "sites": [["Nb", "4a", 0, 0, 0], ["N", "4a", 0, 0, 0.4184]], "relaxed_in": "r²SCAN", "starting_structure": "a calculated one from the Alexandria database"}, "ground_state": {"method": "r²SCAN", "program": "dft", "energy_above_hull_meV_per_atom": 40, "magnetic_order": "none"}, "notes_on_the_results": {"notes": ["HSE06 puts the valence top near k = (0.32, 0, 1), so the holes' masses may differ from these.", "The remaining notes are on the crystal's structure and ground state.", "The crystal lies 40 meV per atom above another structure of this formula, one built by analogy with a form of TaN, in space group P-62m.", "Another structure of this formula, one from the Materials Project in space group P-6m2, lies 34 meV per atom below the crystal.", "At its size, the gap in r²SCAN is typically 20 to 40% too narrow, by our tests, and can be under half the real one."]}, "run_times": {"this_property": ["r²SCAN single point with band energies, 6 runs (4 atoms, 512 k-points): from 6 s (bands at 108 k-points) to 9 s (bands at 320 k-points) on 4 vCPUs (AMD EPYC), summing to 47 s.", "BoltzTraP2, band interpolation and Boltzmann transport (4 atoms, 3 bands, 606 irreducible k-points): 9 s on 4 vCPUs (Intel Xeon).", "Together these used 3.7 vCPU-minutes."]}}